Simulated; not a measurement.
{"formula": "MgFePd4Ga2", "space_group": "P4/mmm", "property": "electric field gradients and quadrupole couplings", "method": {"name": "r²SCAN", "program": "our DFT code", "known_error": "In our tests on 74 crystals, none a known magnet or with a U, 83 quadrupole couplings lay typically 10% from the measured ones, but small ones can be far off, and in four salts with nearly degenerate d orbitals Fe's Mössbauer splittings were mostly 1.6 to 3 times too large."}, "notes": ["The gradients are for atoms at rest. Vzz is the tensor's principal value of largest size. A coupling is the size of eQVzz/h, for the isotope's tabulated quadrupole moment Q (Stone, IAEA, INDC(NDS)-0833, 2021). A site's number counts its element's sites in the structure's order.", "The gradient at Pd is what is left of large parts that cancel. In our repeats of gradients over 0.3 × 10²¹ V/m² that passed our other checks, our DFT code's and VASP's sizes differed by over a quarter at 3 of 36 sites of Pd and 12 of 55 of Pt.", "The gradients are those of the magnetic state, whose order, uneven filling of the orbitals or slight distortion can give a site a gradient or an asymmetry that the structure's symmetry forbids. Where it makes a site's atoms differ, the largest is given. An NQR line leaves out the hyperfine field of that order, which would split it.", "The remaining notes are on the crystal's structure and ground state.", "r²SCAN puts the magnetic metals Cr, Fe and Co too low in energy beside many of their compounds, so one that has been made can seem unstable, most of all where that element is among its competing phases.", "r²SCAN can give a metal moments that are too large, or that the real one lacks, and can choose the wrong order."], "caution": "Some of these results are doubtful; see the notes after them.", "structure": {"cell": {"a": 4.378, "c": 6.06}, "sites": [["Mg", "1a", 0, 0, 0], ["Fe", "1d", 0.5, 0.5, 0.5], ["Pd", "4i", 0, 0.5, 0.259], ["Ga", "1b", 0, 0, 0.5], ["Ga", "1c", 0.5, 0.5, 0]], "relaxed_in": "r²SCAN", "starting_structure": "a calculated one from the Open Quantum Materials Database"}, "values": {"sites": {"Mg": {"Vzz_1e21_V_per_m2": 0.06, "asymmetry": 0.0, "isotope": "25Mg", "quadrupole_coupling_size_MHz": 0.283, "highest_NQR_line_MHz": 0.085}, "Fe": {"Vzz_1e21_V_per_m2": 2.07, "asymmetry": 0.0}, "Pd": {"Vzz_1e21_V_per_m2": 2.07, "asymmetry": 0.37, "isotope": "105Pd", "quadrupole_coupling_size_MHz": 33.1, "highest_NQR_line_MHz": 9.68}, "Ga1": {"Vzz_1e21_V_per_m2": 0.04, "asymmetry": 0.0, "Vzz_axis": "along c", "isotope": "69Ga", "quadrupole_coupling_size_MHz": 0.172, "highest_NQR_line_MHz": 0.086}, "Ga2": {"Vzz_1e21_V_per_m2": -0.8, "asymmetry": 0.0, "Vzz_axis": "along c", "isotope": "69Ga", "quadrupole_coupling_size_MHz": 3.31, "highest_NQR_line_MHz": 1.65}}}, "ground_state": {"method": "r²SCAN", "program": "our DFT code", "energy_above_hull_meV_per_atom": 56, "magnetic_order": "antiferromagnetic"}, "notes_on_the_results": {"notes": ["At Ga2, a coarser mesh of k-points changes the gradient by 5%.", "By Löwdin's projections, Ga1's p orbital along the axis of Vzz holds 0.87 electrons, and the two across it 0.85 each on average; Ga2's p orbital along the axis of Vzz holds 0.92 electrons, and the two across it 0.91 each on average. These counts move charge from anions to cations, so they compare only between sites with like neighbours, and to about 0.03 electron. In our tests an imbalance of under 0.2 electron followed the gradient poorly.", "At Mg, Fe and Pd, a coarser mesh of k-points may change the gradient by up to a quarter, or by 0.04 × 10²¹ V/m² where it is small."]}, "run_times": {"this_property": ["Our DFT code, r²SCAN single point with electric field gradients, 2 runs (16 atoms, spin-polarised): 24 s (384 k-points) and 62 s (864 k-points) on 16 vCPUs (Intel Xeon).", "Our DFT code, r²SCAN single point (16 atoms, 384 k-points, spin-polarised): 38 s on 16 vCPUs (Intel Xeon).", "Together these used 33 vCPU-minutes."]}}